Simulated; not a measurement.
{"formula": "Ta3SbS8", "space_group": "P6_3mc", "property": "optical response and colour of a metal", "method": {"name": "r²SCAN", "program": "dft", "known_error": "In our tests on 21 metals, its reflectance near 633 nm missed the measured one by 4 percentage points in the median, but by 19 to 28 in copper, TiN and AuAl₂, and in an earlier test by 38 in VN."}, "notes": ["The spectrum is that of independent particles, without local fields or spin–orbit coupling. The free electrons' damping isn't calculated, but taken as 0.1 eV. The transitions between bands are smeared by 0.1 eV, and their lifetimes, which would smooth peaks and dips, are left out.", "A reflectance is a flat surface's at normal incidence, and the colour is that of its mirror reflection in daylight. They and ε are means over polarisations. The film is free-standing and has that mean ε, and the sunlight is AM1.5G. The sphere is far smaller than the wavelength, and a value for a range is a mean over photon energy. The dip is the lowest clear local minimum from 390 to 750 nm, and its place is only rough.", "The lowest plasmon is taken as the first energy at which ε₁ rises through zero with an ε₂ under 2, or under 5 if that zero is sharp. The strongest peak of energy loss can lie far higher."], "structure": {"cell": {"a": 6.967, "c": 12.857}, "sites": [["Ta", "6c", 0.1634, 0.8366, 0], ["Sb", "2b", "1/3", "2/3", 0.2394], ["S", "2a", 0, 0, 0.1173], ["S", "2b", "1/3", "2/3", 0.8902], ["S", "6c", 0.1629, 0.8371, 0.3942], ["S", "6c", 0.4996, 0.5004, 0.1165]], "relaxed_in": "r²SCAN", "starting_structure": "a calculated one from the Alexandria database"}, "values": {"unscreened_plasma_energy_of_free_electrons_eV": 2.54, "least_unscreened_plasma_energy_over_polarisations_eV": 0.66, "polarisation_of_plasmon_and_onset": "across c", "lowest_plasmon_eV": 1.12, "interband_onset_eV": null, "width_of_clear_window_above_plasmon_eV": 0.0, "reflectance_percent": {"450 nm": 35, "550 nm": 30, "633 nm": 37, "650 nm": 36}, "permittivity_at_633_nm": {"ε1": 6.2, "ε2": 12}, "dip_in_reflectance": {"wavelength_nm": 550, "reflectance_percent": 30}, "interband_ε2": {"0.5 eV": 14, "0.75 eV": 8.8, "1 eV": 3.0, "1.25 eV": 4.2, "1.5 eV": 7.8, "2 eV": 11, "3 eV": 7.7, "5 eV": 7.5}, "colour_CIELAB": {"L*": 64, "a*": 6, "b*": -3, "C*": 6}, "sunlight_absorbed_by_an_opaque_piece_percent": 63, "daylight_through_a_10_nm_film_percent": 46, "width_of_hyperbolic_range_eV": 0.76, "absorption_of_a_small_sphere_in_water_um2_per_um3": {"400 to 700 nm": 15, "700 to 1350 nm": 8.7}, "mean_interband_ε2_from_800_to_2500_nm": 6.6}, "ground_state": {"method": "r²SCAN", "program": "dft", "energy_above_hull_meV_per_atom": 47, "magnetic_order": "none"}, "notes_on_the_results": {"notes": ["The free electrons' plasma energy is 2.54 eV (3.1 across c and 0.7 along c). The plasmon is given for light polarised across c, where the crystal conducts best. With the transitions between bands, the lowest plasmon lies at 1.12 eV, where that polarisation's ε₁ rises through zero and ε₂, with the free electrons' part, is 2.9. With such a loss a zero counts only if its width is under a fifth of its energy, and this one's width is 0.12 eV, which depends on the assumed damping. By axis, the lowest plasmons are: 1.12 eV across c and none under 8 eV (a zero at 0.11 eV is too damped) along c.", "Up to 8 eV, the mean ε₂ of the transitions between bands has local peaks of 12 at 1.9 eV, 10 at 2.6 eV and 8.6 at 6.2 eV. For light polarised across c, the ε₂ of the transitions between bands is already over 1 at 0.3 eV, the lowest energy that is looked at, so no onset is given. It is over 1 at the plasmon, so no clear window, in which it would stay under 1, opens there.", "At 633 nm, by axis, ε is 6.3 + 6.5i across c and 5.8 + 22i along c. Depending on the polarisation, it reflects 29% across c and 52% along c, a contrast of 23 points.", "Between 0.5 and 5 eV, a small sphere of it in water absorbs with its most prominent peak at 1.07 eV, where its cross-section for each volume is 23 μm² per μm³ and ε is −2.8 + 3.2i for the polarisation that absorbs most. By 5 eV that cross-section has risen further, to 35. The sphere's plasmon needs ε₁ near −3.5 and a small ε₂.", "From 0.3 eV, the lowest energy that is looked at, to 1.06 eV the crystal is hyperbolic: ε₁ is negative for one polarisation and positive for another, and in both larger in size than ε₂. The loss matters least at 0.48 eV, where ε is −42 + 30i across c and 13 + 3.9i along c. Its upper end is set by the negative ε₁, and just beyond it ε is −2.8 + 3.2i across c."]}, "run_times": {"this_property": ["r²SCAN single point with independent-particle optics (24 atoms, 196 k-points, 287 bands, k·p interpolation between the k-points): 59 s on 16 vCPUs (AMD EPYC)."]}}